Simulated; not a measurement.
{"formula": "Ca2Cu17", "space_group": "R-3m", "property": "electric field gradients and quadrupole couplings", "method": {"name": "r²SCAN", "program": "dft", "known_error": "In our tests on 74 crystals, 83 quadrupole couplings of various elements lay typically 10% from the measured ones, and within 25% four times in five, though small ones can be far off."}, "notes": ["The gradients are for atoms at rest. Vzz is the tensor's principal value of largest size. A coupling is the size of eQVzz/h, for the isotope's tabulated quadrupole moment Q (Stone, IAEA, INDC(NDS)-0833, 2021). A site's number counts its element's sites in the structure's order."], "caution": "Some of these results are doubtful; see the notes after them.", "values": {"sites": {"Ca": {"Vzz_1e21_V_per_m2": 1.02, "asymmetry": 0.0, "isotope": "43Ca", "quadrupole_coupling_size_MHz": 1.0, "highest_NQR_line_MHz": 0.215}, "Cu1": {"Vzz_1e21_V_per_m2": 2.27, "asymmetry": 0.0, "Vzz_axis": "along c (towards a neighbouring Cu)", "isotope": "63Cu", "quadrupole_coupling_size_MHz": 12.1, "highest_NQR_line_MHz": 6.04}, "Cu2": {"Vzz_1e21_V_per_m2": 3.13, "asymmetry": 0.78, "Vzz_axis": "at 67° to its shortest bond (to Cu)", "isotope": "63Cu", "quadrupole_coupling_size_MHz": 16.7, "highest_NQR_line_MHz": 9.12}, "Cu3": {"Vzz_1e21_V_per_m2": -3.4, "asymmetry": 0.2, "Vzz_axis": "at 26° to its shortest bond (to Cu)", "isotope": "63Cu", "quadrupole_coupling_size_MHz": 18.1, "highest_NQR_line_MHz": 9.09}, "Cu4": {"Vzz_1e21_V_per_m2": -4.41, "asymmetry": 0.59, "Vzz_axis": "at right angles to c", "isotope": "63Cu", "quadrupole_coupling_size_MHz": 23.5, "highest_NQR_line_MHz": 12.4}}}, "structure": {"cell": {"a": 8.489, "c": 12.345}, "sites": [["Ca", "6c", 0, 0, 0.3425], ["Cu", "6c", 0, 0, 0.097], ["Cu", "9d", 0.5, 0, 0.5], ["Cu", "18f", 0.2933, 0, 0], ["Cu", "18h", 0.1646, 0.8354, 0.1782]], "relaxed_in": "r²SCAN", "starting_structure": "a calculated one from the Alexandria database"}, "ground_state": {"method": "r²SCAN", "program": "dft", "energy_above_hull_meV_per_atom": 12, "magnetic_order": "none"}, "notes_on_the_results": {"notes": ["At Cu2, a coarser mesh of k-points changes the gradient by 6%.", "By Löwdin's projections, Cu2's d orbitals hold 9.79 electrons, and dxy + dx²−y² − (dxz + dyz)/2 − dz² is −0.01, with z along the axis of Vzz; Cu3's d orbitals hold 9.80 electrons, and dxy + dx²−y² − (dxz + dyz)/2 − dz² is +0.01, with z along the axis of Vzz; Cu4's d orbitals hold 9.79 electrons, and dxy + dx²−y² − (dxz + dyz)/2 − dz² is +0.02, with z along the axis of Vzz. These counts move charge from anions to cations, so they compare only between sites with like neighbours, and to about 0.03 electron. A positive imbalance makes Vzz more positive, but uneven p orbitals, which aren't counted, often outweigh it.", "At Ca, a coarser mesh of k-points may change the gradient by up to a quarter, or by 0.04 × 10²¹ V/m² where it is small."]}, "run_times": {"this_property": ["r²SCAN single point with electric field gradients, 2 runs (19 atoms): 20 s (864 k-points) and 29 s (400 k-points) on 16 vCPUs.", "r²SCAN single point (19 atoms, 400 k-points): 61 s on 16 vCPUs (Intel Xeon).", "Together these used 29 vCPU-minutes."]}}